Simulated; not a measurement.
{"material": "perovskite SrHfO₃ with 2 Sc for Hf and 1 O vacancy in 8 formula units, in the lowest arrangement found, stress-free", "wanted": "its permittivity, soft modes and gap, as a capacitor's dielectric", "series": ["perovskite SrMO₃ with 2 Sc for M and 1 O vacancy in 8 formula units, in the lowest arrangement found, stress-free: M changes", "perovskite SrHfO₃ with 2 M for Hf and 1 O vacancy in 8 formula units, in the lowest arrangement found, stress-free: M changes", "perovskite AHfO₃ with 2 Sc for Hf and 1 O vacancy in 8 formula units, in the lowest arrangement found, stress-free: A changes"], "method": "Plane-wave PAW DFT in VASP 6.6.1 (a patched build, r10), at 0 K and without spin, in a neutral periodic cell, Sr₈Hf₆Sc₂O₂₃. It has a cutoff of 600 eV, mostly the GW potentials, a correction for Pulay stress, and 8 k-points, moved a quarter of a step off Γ. The learned potential PET-MAD relaxed all 11 distinct arrangements of the added and missing atoms. It then searched for distortions from 188 shaken starts, and PBEsol relaxed its lowest 2 minima and went on from the lowest. The arrangements had two searches, of which the second and longer favoured symmetric ones, and replaced the first only if PBEsol put it 3 meV per formula unit lower. As the cell repeats, its added Sc atoms form endless rows of sites under 4 Å apart. Each functional relaxed the atoms and the lattice itself, and went on downhill wherever a vibration at Γ was unstable, alone or with a strain, whose stiffness was taken from the learned potential. So only distortions with this cell's period were tried. Force constants are by central differences: along all 114 directions in PBEsol, and along the soft and polar ones (21 in r²SCAN+rVV10 and 23 in the LDA) in the others, with PBEsol's between the rest. Optical permittivities and Born charges are by perturbation theory, which VASP doesn't have for meta-GGAs. So each permittivity that is labelled r²SCAN+rVV10 has that functional's structure and forces, but PBEsol's optical part and Born charges on that structure. For fields of 1 MV/cm, the atoms are relaxed at fixed strain under the field's forces on their zero-field Born charges, with the symmetry that the field leaves. Gaps are on a finer mesh through Γ. A hybrid's is for the r²SCAN+rVV10 structure, as PBEsol's gap there plus the hybrid's change from it on a coarse mesh. The dielectric-dependent hybrid is PBE0 with its share of exact exchange set to 1 over PBEsol's mean optical permittivity there.", "definitions": "Permittivities are relative and at fixed strain, for one domain with classical ions at 0 K, and have no part from moving walls, hopping defects or carriers. a, b and c are the conventional axes of the ideal perovskite structure, as this cell deforms them. Where it shears them, values along a, b and c are along the three perpendicular directions that lie nearest to them. A mean is a third of the trace. A numerical range is for every force constant being 0.1 eV/Å² stiffer or softer, and a permittivity is given as over a value where a direction that carries a dipole is too flat to resolve. The permittivity between two fields is the change in electric displacement over the change in field, each applied to the relaxed cell. An axis's soft mode is the lowest transverse vibration that gives at least a tenth of the ions' permittivity along it, or else the one that gives most. Where several give about a tenth, a slight change in the forces can change which that is. A negative frequency is an imaginary one. A polar distortion is one that allows a polarisation which the ions on their ideal sites wouldn't, and may be only a dopant's off-centring. Shifts are from the nearest ideal sites, less the anions' mean shift. Their polarisation has no part from the electrons, and includes that of the atoms that move around a dopant or vacancy, which isn't ferroelectricity. Space groups hold within 0.012 Å, and coordinations are Hoppe's effective ones. A cell's framework is the bonds of the cations on Hf's sites, up to 1.3 times each one's mean length. The cell counts as its phase while it keeps most of the ideal framework's bonds, gains few others, and keeps roughly its shape, so it may be tilted, distorted, or rebuilt around a dopant.", "known_errors": ["Against measurements, where the first method is judged by marks that were set beforehand. In these checks alone, a cell with any polar distortion counts as having a 1/ε of 0, since none of the measured crystals is ferroelectric.", "1/ε of zirconates, hafnates, scandates and like perovskites at room temperature, in r²SCAN+rVV10, PBEsol and the LDA: 22 values are off by a mean 10%, 13% and 11%, or with signs −2.5%, −8% and −2.3% (mark 20%). That passes.", "1/ε between undoped oxides or their axes, in r²SCAN+rVV10, PBEsol and the LDA: 20 changes are off by 23%, 24% and 26% of their mean size (mark 50%); the sign is right in 20, 20 and 20 of 20 (mark 80%). That passes. Scored again afterwards, with each polar cell's own permittivity: 20 changes are off by 24%, 26% and 26% of their mean size; the sign is right in 20, 19 and 20 of 20.", "1/ε with doping or alloying, in rutile, perovskites and MgO, where Al in rutile has only a sign, in r²SCAN+rVV10, PBEsol and the LDA: 7 changes are off by 132%, 122% and 136% of their mean size (mark 50%); the sign is right in 8, 5 and 7 of 10 (mark 80%). That misses. Scored again afterwards, with each polar cell's own permittivity: 7 changes are off by 62%, 72% and 63% of their mean size; the sign is right in 8, 6 and 7 of 10.", "The permittivity in a field has no check against measurements for such oxides.", "Undoped oxides' soft modes at room temperature, in r²SCAN+rVV10, PBEsol and the LDA: 11 values are off by a mean 17%, 27% and 15%, or with signs −14%, −27% and −9% (mark 15%). That misses.", "Undoped oxides' lattice constants at room temperature, in r²SCAN+rVV10, PBEsol and the LDA: 12 values are off by a mean 0.2%, 0.3% and 1.2%, or with signs −0.2%, −0.3% and −1.2% (mark 0.5%). That passes.", "Undoped oxides' optical permittivity, which for the first method is PBEsol's on its structure, in r²SCAN+rVV10, PBEsol and the LDA: 7 values are off by a mean 15%, 16% and 15%, or with signs 15%, 16% and 15% (mark 10%). That misses.", "Undoped oxides' gaps, mostly optical ones, in HSE06, the dielectric-dependent hybrid, r²SCAN+rVV10, PBEsol and the LDA: 18 values are off by a mean 8%, 6%, 29%, 42% and 40%, or with signs −2.6%, 3.0%, −29%, −42% and −40% (mark 10%); 11 changes are off by 38%, 20%, 38%, 48% and 43% of their mean size (mark 50%); the sign is right in 10, 11, 10, 9 and 10 of 11 (mark 80%). That passes.", "A ferroelectric cell's permittivity is that of one frozen domain. So a dopant or strain that makes it more polar can lower it here, and yet raise it at room temperature, by bringing the Curie point nearer. No such permittivity has a check against measurements.", "A finer k-mesh moved a soft mode's force constant by up to 0.1 eV/Å² in rutile, anatase and SrTiO₃, which is about 3% of a permittivity of 100, and 30% of one of 1,000. Equivalent axes can differ by as much. Four cases were repeated whole on finer meshes, which moved their gaps by under 1%.", "In the first 63 repeats in Quantum ESPRESSO, with other potentials, PBEsol's 1/ε differed by a median 3%. Soft crystals differed more: KTaO₃'s permittivity was about 330 here and 2,500 there, and BaO's 109 and 75.", "A doped cell is one arrangement, and not an average over them. So the arrangement, and the cell's shape, can decide the sign of a change, and of a trend with the share.", "The learned potential slightly favours polar forms. Of the first 135 cells that were searched again from another seed, two ended lower, by 1 and 4 meV per formula unit. "], "static_permittivity_along_a_b_c": {"r²SCAN+rVV10": [26.6, 24.5, 24.8], "PBEsol": [29.1, 26.0, 26.3], "LDA": [26.8, 24.3, 24.3]}, "mean_static_permittivity": {"r²SCAN+rVV10": 25.3, "PBEsol": 27.1, "LDA": 25.1}, "principal_static_permittivities": {"r²SCAN+rVV10": [22.0, 26.6, 27.3], "PBEsol": [23.6, 28.7, 29.1], "LDA": [22.2, 26.4, 26.8]}, "optical_permittivity_along_a_b_c": {"PBEsol on the r²SCAN+rVV10 structure": [4.36, 4.41, 4.39], "PBEsol": [4.36, 4.4, 4.39], "LDA": [4.38, 4.43, 4.41]}, "along a (the most polarisable axis in PBEsol)": {"static_permittivity's_numerical_range": {"r²SCAN+rVV10": [25.9, 27.3], "PBEsol": [28.3, 30.1], "LDA": [26.1, 27.6]}, "permittivity_between_fields_of_±1_MV_per_cm": {"r²SCAN+rVV10": 26.6, "PBEsol": 29.1, "LDA": 26.8}, "polarisation_gained_in_each_field_uC_per_cm2": {"r²SCAN+rVV10": [2.26, 2.26], "PBEsol": [2.49, 2.49], "LDA": [2.28, 2.28]}, "energy_stored_in_each_field_J_per_cm3": {"r²SCAN+rVV10": [1.13, 1.13], "PBEsol": [1.24, 1.24], "LDA": [1.14, 1.14]}}, "soft_mode_along_a_b_c_per_cm": {"r²SCAN+rVV10": [161, 217, 231], "PBEsol": [121, 210, 131], "LDA": [126, 244, 140]}, "its_share_of_the_ions'_permittivity": {"r²SCAN+rVV10": [0.16, 0.16, 0.14], "PBEsol": [0.11, 0.14, 0.12], "LDA": [0.1, 0.16, 0.11]}, "the_cell's_lowest_and_highest_optical_vibration_per_cm": {"PBEsol": [57, 804]}, "gap_eV": {"r²SCAN+rVV10": 3.42, "PBEsol": 3.13, "LDA": 3.13, "HSE06": 4.55, "dielectric-dependent hybrid": 5.09}, "dielectric-dependent_hybrid's_share_of_exact_exchange": 0.228, "space_group": {"r²SCAN+rVV10": "Pm, with a polar distortion", "PBEsol": "Pm, with a polar distortion", "LDA": "Pm, with a polar distortion"}, "a_b_c_A": {"r²SCAN+rVV10": [4.061, 4.079, 4.07], "PBEsol": [4.06, 4.072, 4.065], "LDA": [4.022, 4.037, 4.029]}, "angles_deg": {"r²SCAN+rVV10": [89.8, 90.0, 90.0], "PBEsol": [89.7, 90.0, 90.0], "LDA": [89.7, 90.0, 90.0]}, "volume_per_formula_unit_A3": {"r²SCAN+rVV10": 67.42, "PBEsol": 67.19, "LDA": 65.41}, "mean_polar_shift_of_Hf_along_a_b_c_A": {"r²SCAN+rVV10": [0.0, -0.015, 0.021], "PBEsol": [0.0, -0.017, 0.021], "LDA": [0.0, -0.017, 0.022]}, "polarisation_of_the_ions'_shifts_by_formal_charges_uC_per_cm2": {"r²SCAN+rVV10": 2.1, "PBEsol": 2.3, "LDA": 2.4}, "mean_angle_at_the_anions_that_join_octahedra_deg": {"r²SCAN+rVV10": 158.0, "PBEsol": 156.8, "LDA": 156.0}, "what_explains_them_in_r²SCAN+rVV10": {"by_element": {"Sr": {"mean_bond_A": 2.687, "shortest_bond_A": 2.498, "coordination": 7.9, "largest_shift_A": 0.19, "mean_PBEsol_born_charge_along_a_b_c_e": [2.53, 2.5, 2.45]}, "Hf": {"mean_bond_A": 2.077, "shortest_bond_A": 2.056, "coordination": 6.0, "largest_shift_A": 0.04, "mean_PBEsol_born_charge_along_a_b_c_e": [5.71, 5.58, 5.6]}, "Sc": {"mean_bond_A": 2.03, "shortest_bond_A": 1.928, "coordination": 4.9, "largest_shift_A": 0.15, "mean_PBEsol_born_charge_along_a_b_c_e": [2.81, 4.39, 4.35]}, "O": {"largest_shift_A": 0.45, "mean_PBEsol_born_charge_along_a_b_c_e": [-2.61, -2.71, -2.69]}}, "framework's_bonds": {"ideal": 46, "lost": 0, "new": 0}, "cations_on_the_sites_beside_each_anion_vacancy": ["Sc Sc"], "valence_edge": {"over_the_mean_potential_at_the_oxygen_cores_eV": 121.66, "elements'_shares": {"O": 0.94}}, "conduction_edge": {"over_the_mean_potential_at_the_oxygen_cores_eV": 125.09, "elements'_shares": {"Sc": 0.34, "Sr": 0.31, "O": 0.3, "Hf": 0.05}}}, "changes": {"from": "perovskite SrHfO₃, stress-free", "1000 over the mean static permittivity": {"r²SCAN+rVV10": 3.1, "PBEsol": 3.5, "LDA": 3.8, "methods_agree_on_the_sign": "yes"}, "the permittivity between fields of ±1 MV/cm along the most polarisable axis": {"r²SCAN+rVV10": -1.5, "PBEsol": -2.3, "LDA": -2.4, "methods_agree_on_the_sign": "yes"}, "the gap, in eV": {"r²SCAN+rVV10": -1.36, "PBEsol": -1.05, "LDA": -1.01, "HSE06": -1.31, "dielectric-dependent hybrid": -1.3, "methods_agree_on_the_sign": "yes"}}, "r²SCAN+rVV10_structure": {"cell_A": [[8.122, 0.0, 0.0], [0.0, 8.158, 0.011], [0.0, 0.011, 8.14]], "fractional_positions": {"Sr": "0.0000 0.9972 0.9877; 0.0000 0.9841 0.4984; 0.0000 0.4850 0.9926; 0.0000 0.4932 0.4813; 0.5000 0.0032 0.0218; 0.5000 0.0068 0.5038; 0.5000 0.5186 0.0129; 0.5000 0.5060 0.5164", "Hf": "0.2525 0.2487 0.2520; 0.2486 0.7489 0.2520; 0.2531 0.7477 0.7516; 0.7475 0.2487 0.2520; 0.7514 0.7489 0.2520; 0.7469 0.7477 0.7516", "Sc": "0.2321 0.2540 0.7452; 0.7679 0.2540 0.7452", "O": "0.2267 0.2210 0.9986; 0.0000 0.2167 0.2914; 0.2898 0.9978 0.2754; 0.3015 0.2700 0.5023; 0.0000 0.2922 0.7141; 0.2372 0.0012 0.7267; 0.2926 0.7724 0.0024; 0.0000 0.7946 0.2182; 0.2084 0.4988 0.2268; 0.2056 0.7243 0.5014; 0.0000 0.7285 0.7963; 0.2966 0.4967 0.7770; 0.7733 0.2210 0.9986; 0.5000 0.2804 0.2071; 0.7102 0.9978 0.2754; 0.6985 0.2700 0.5023; 0.7628 0.0012 0.7267; 0.7074 0.7724 0.0024; 0.5000 0.7090 0.2839; 0.7916 0.4988 0.2268; 0.7944 0.7243 0.5014; 0.5000 0.7715 0.7014; 0.7034 0.4967 0.7770"}}, "run_times": ["a search with the learned potential PET-MAD (39 atoms): 302 s on 16 vCPUs (AMD EPYC).", "a search with the learned potential PET-MAD (39 atoms): 374 s on 32 vCPUs (AMD EPYC).", "PBEsol relaxation in VASP, 3 runs (39 atoms): 371 to 419 s each on 32 vCPUs (AMD EPYC).", "PBEsol forces on displaced atoms in VASP, 8 runs (39 atoms): 1,545 to 4,763 s each on 32 vCPUs (AMD EPYC).", "r²SCAN+rVV10 relaxation in VASP (39 atoms): 929 s on 32 vCPUs (Intel Xeon).", "PBEsol permittivity and Born charges by perturbation theory in VASP, 2 runs (39 atoms): 1,348 to 1,649 s each on 32 vCPUs (AMD EPYC).", "r²SCAN+rVV10 forces on displaced atoms in VASP, 6 runs (39 atoms): 802 to 1,239 s each on 32 vCPUs (AMD EPYC).", "r²SCAN+rVV10 relaxation under constant forces in VASP (39 atoms): 784 s on 32 vCPUs (AMD EPYC).", "r²SCAN+rVV10 levels on a fine mesh in VASP (39 atoms): 649 s on 32 vCPUs (Intel Xeon).", "PBEsol relaxation under constant forces in VASP (39 atoms): 277 s on 32 vCPUs (AMD EPYC).", "PBEsol levels on a fine mesh in VASP, 2 runs (39 atoms): 366 to 578 s each on 32 vCPUs (AMD EPYC, Intel Xeon).", "LDA relaxation in VASP (39 atoms): 375 s on 32 vCPUs (AMD EPYC).", "LDA forces on displaced atoms in VASP, 4 runs (39 atoms): 215 to 1,523 s each on 32 vCPUs (AMD EPYC, Intel Xeon).", "LDA permittivity and Born charges by perturbation theory in VASP (39 atoms): 1,270 s on 32 vCPUs (AMD EPYC).", "LDA relaxation under constant forces in VASP (39 atoms): 309 s on 32 vCPUs (AMD EPYC).", "LDA levels on a fine mesh in VASP (39 atoms): 466 s on 32 vCPUs (AMD EPYC).", "HSE06 single point in VASP (39 atoms): 1,170 s on 32 vCPUs (Intel Xeon).", "dielectric-dependent hybrid single point in VASP (39 atoms): 1,126 s on 32 vCPUs (AMD EPYC)."]}